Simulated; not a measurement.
{"series": "Ions by the loss of F from MoFₙ, in the gas", "what_changes": "the number of F ligands, n", "about": "These values are gathered from the members' own records, and the series may have further members that aren't given here. A pair of members is compared in the methods that have both. The methods disagree on it if two put it in opposite orders, each by more than any stated margin, and it's otherwise too close to tell if one is within that margin. Signs are counted likewise. A percentage is null where the mean size is within the margin. Agreement between methods doesn't show that they're right.", "quantities": [{"quantity": "the threshold at 0 K of dissociative attachment, with the electron on what is lost, in eV", "methods_and_checks": ["A threshold is the least energy that an electron has to bring for the parts at rest, with no barrier or resonance calculated, and a negative one means that the step gives out energy. Single points in PySCF, in a triple-zeta basis with diffuse functions (quadruple zeta for CCSD(T)), on ωB97X-D3(BJ) structures, with a shared spin–orbit shift and, unless the value is vertical, zero-point energy. A member may never have been made. Each ion has the lowest form that any start reached. Other isomers weren't searched for, and may lie lower. Thresholds of attachment aren't checked against measurements."], "members": [{"member": "e⁻ + MoF → Mo + F⁻", "ωB97M-V": 1.52, "PBE0-D3(BJ)": 1.45, "r²SCAN-D4": 1.54, "B2GP-PLYP-D3(BJ)": 1.48, "CCSD(T)": 1.42}, {"member": "e⁻ + MoF2 → MoF + F⁻", "ωB97M-V": 1.92, "PBE0-D3(BJ)": 1.9, "r²SCAN-D4": 1.96, "B2GP-PLYP-D3(BJ)": 1.92, "CCSD(T)": 1.91}, {"member": "e⁻ + MoF3 → MoF2 + F⁻", "ωB97M-V": 2.11, "PBE0-D3(BJ)": 2.11, "r²SCAN-D4": 2.19, "B2GP-PLYP-D3(BJ)": 2.07, "CCSD(T)": 2.07}, {"member": "e⁻ + MoF4 → MoF3 + F⁻", "ωB97M-V": 1.15, "PBE0-D3(BJ)": 1.22, "r²SCAN-D4": 1.42, "B2GP-PLYP-D3(BJ)": 1.16, "CCSD(T)": 1.11}, {"member": "e⁻ + MoF5 → MoF4 + F⁻", "ωB97M-V": 0.62, "PBE0-D3(BJ)": 0.7, "r²SCAN-D4": 1.06, "B2GP-PLYP-D3(BJ)": 0.65, "CCSD(T)": 0.67}, {"member": "e⁻ + MoF6 → MoF5 + F⁻", "ωB97M-V": 0.21, "PBE0-D3(BJ)": 0.38, "r²SCAN-D4": 0.88, "B2GP-PLYP-D3(BJ)": 0.41, "CCSD(T)": 0.36}], "agreement": {"margin": 0.05, "all methods": {"on_each_member's_sign": {"agree": 6, "disagree": 0}, "on_each_pair's_order": {"agree": 15, "disagree": 0}}, "PBE0-D3(BJ) against ωB97M-V": {"on_each_member's_sign": {"agree": 6, "disagree": 0}, "on_each_pair's_order": {"agree": 15, "disagree": 0}, "mean_difference": 0.0383, "mean_absolute_difference_as_percent_of_the_mean_size": 5.4, "mean_absolute_difference_in_changes_between_members_as_percent_of_their_mean_size": 11.4}, "r²SCAN-D4 against ωB97M-V": {"on_each_member's_sign": {"agree": 6, "disagree": 0}, "on_each_pair's_order": {"agree": 15, "disagree": 0}, "mean_difference": 0.253, "mean_absolute_difference_as_percent_of_the_mean_size": 20.2, "mean_absolute_difference_in_changes_between_members_as_percent_of_their_mean_size": 33.7}, "B2GP-PLYP-D3(BJ) against ωB97M-V": {"on_each_member's_sign": {"agree": 6, "disagree": 0}, "on_each_pair's_order": {"agree": 15, "disagree": 0}, "mean_difference": 0.0267, "mean_absolute_difference_as_percent_of_the_mean_size": 4.2, "mean_absolute_difference_in_changes_between_members_as_percent_of_their_mean_size": 10.3}, "CCSD(T) against ωB97M-V": {"on_each_member's_sign": {"agree": 6, "disagree": 0}, "on_each_pair's_order": {"agree": 15, "disagree": 0}, "mean_difference": 0.00167, "mean_absolute_difference_as_percent_of_the_mean_size": 5.2, "mean_absolute_difference_in_changes_between_members_as_percent_of_their_mean_size": 11.3}}}, {"quantity": "the threshold at 0 K of dissociative ionisation, in eV", "methods_and_checks": ["A threshold is the least energy that an electron has to bring for the parts at rest, with no barrier or resonance calculated, and a negative one means that the step gives out energy. Single points in PySCF, in a triple-zeta basis with diffuse functions (quadruple zeta for CCSD(T)), on ωB97X-D3(BJ) structures, with a shared spin–orbit shift and, unless the value is vertical, zero-point energy. A member may never have been made. Each ion has the lowest form that any start reached. Other isomers weren't searched for, and may lie lower. The check that follows covers only the members that are marked as within it. On 16 measured thresholds of dissociative ionisation (of halomethanes, three hydrides and three carbonyls), ωB97M-V is off by a mean of 0.25 eV (2.1%), which passes the limit of 3% that was set beforehand, as do its trends."], "members": [{"member": "e⁻ + MoF → Mo⁺ + F + 2 e⁻", "ωB97M-V": 11.77, "PBE0-D3(BJ)": 11.86, "r²SCAN-D4": 12.3, "B2GP-PLYP-D3(BJ)": 11.81, "CCSD(T)": 11.85}, {"member": "e⁻ + MoF2 → MoF⁺ + F + 2 e⁻", "ωB97M-V": 13.12, "PBE0-D3(BJ)": 13.16, "r²SCAN-D4": 13.51, "B2GP-PLYP-D3(BJ)": 13.18, "CCSD(T)": 13.27}, {"member": "e⁻ + MoF3 → MoF2⁺ + F + 2 e⁻", "ωB97M-V": 14.12, "PBE0-D3(BJ)": 14.11, "r²SCAN-D4": 14.36, "B2GP-PLYP-D3(BJ)": 14.18, "CCSD(T)": 14.26}, {"member": "e⁻ + MoF4 → MoF3⁺ + F + 2 e⁻", "ωB97M-V": 14.03, "PBE0-D3(BJ)": 13.97, "r²SCAN-D4": 14.02, "B2GP-PLYP-D3(BJ)": 14.01, "CCSD(T)": 14.01}, {"member": "e⁻ + MoF5 → MoF4⁺ + F + 2 e⁻", "ωB97M-V": 13.51, "PBE0-D3(BJ)": 13.41, "r²SCAN-D4": 13.54, "B2GP-PLYP-D3(BJ)": 13.47, "CCSD(T)": 13.54}, {"member": "e⁻ + MoF6 → MoF5⁺ + F + 2 e⁻", "ωB97M-V": 13.77, "PBE0-D3(BJ)": 13.67, "r²SCAN-D4": 13.84, "B2GP-PLYP-D3(BJ)": 13.74, "CCSD(T)": 13.8}], "agreement": {"margin": 0.05, "all methods": {"on_each_member's_sign": {"agree": 6, "disagree": 0}, "on_each_pair's_order": {"agree": 14, "disagree": 0, "too_close_to_tell": 1}}, "PBE0-D3(BJ) against ωB97M-V": {"on_each_member's_sign": {"agree": 6, "disagree": 0}, "on_each_pair's_order": {"agree": 15, "disagree": 0}, "mean_difference": -0.0233, "mean_absolute_difference_as_percent_of_the_mean_size": 0.5, "mean_absolute_difference_in_changes_between_members_as_percent_of_their_mean_size": 9.6}, "r²SCAN-D4 against ωB97M-V": {"on_each_member's_sign": {"agree": 6, "disagree": 0}, "on_each_pair's_order": {"agree": 14, "disagree": 0, "too_close_to_tell": 1}, "mean_difference": 0.208, "mean_absolute_difference_as_percent_of_the_mean_size": 1.6, "mean_absolute_difference_in_changes_between_members_as_percent_of_their_mean_size": 26.8}, "B2GP-PLYP-D3(BJ) against ωB97M-V": {"on_each_member's_sign": {"agree": 6, "disagree": 0}, "on_each_pair's_order": {"agree": 15, "disagree": 0}, "mean_difference": 0.0117, "mean_absolute_difference_as_percent_of_the_mean_size": 0.3, "mean_absolute_difference_in_changes_between_members_as_percent_of_their_mean_size": 5.6}, "CCSD(T) against ωB97M-V": {"on_each_member's_sign": {"agree": 6, "disagree": 0}, "on_each_pair's_order": {"agree": 15, "disagree": 0}, "mean_difference": 0.0683, "mean_absolute_difference_as_percent_of_the_mean_size": 0.6, "mean_absolute_difference_in_changes_between_members_as_percent_of_their_mean_size": 8.3}}}, {"quantity": "the threshold at 0 K of dissociative attachment, with the electron on what remains, in eV", "methods_and_checks": ["A threshold is the least energy that an electron has to bring for the parts at rest, with no barrier or resonance calculated, and a negative one means that the step gives out energy. Single points in PySCF, in a triple-zeta basis with diffuse functions (quadruple zeta for CCSD(T)), on ωB97X-D3(BJ) structures, with a shared spin–orbit shift and, unless the value is vertical, zero-point energy. A member may never have been made. Each ion has the lowest form that any start reached. Other isomers weren't searched for, and may lie lower. Thresholds of attachment aren't checked against measurements."], "members": [{"member": "e⁻ + MoF → Mo⁻ + F", "ωB97M-V": 4.24, "PBE0-D3(BJ)": 4.32, "r²SCAN-D4": 4.5, "B2GP-PLYP-D3(BJ)": 4.27, "CCSD(T)": 4.07}, {"member": "e⁻ + MoF2 → MoF⁻ + F", "note": "The methods disagree on the spin of MoF⁻: the septet is lower in r²SCAN-D4, by up to 0.07 eV. The relaxed MoF⁻ is taken as the quintet in every method.", "ωB97M-V": 4.38, "PBE0-D3(BJ)": 4.47, "r²SCAN-D4": 4.63, "B2GP-PLYP-D3(BJ)": 4.48, "CCSD(T)": 4.31}, {"member": "e⁻ + MoF3 → MoF2⁻ + F", "note": "The quartet of MoF2⁻ lies too close to its sextet to be sure of its spin.", "ωB97M-V": 4.16, "PBE0-D3(BJ)": 3.94, "r²SCAN-D4": 4.14, "B2GP-PLYP-D3(BJ)": 4.07, "CCSD(T)": 3.99}, {"member": "e⁻ + MoF4 → MoF3⁻ + F", "note": "The triplet of MoF3⁻ lies too close to its quintet to be sure of its spin.", "ωB97M-V": 3.3, "PBE0-D3(BJ)": 3.24, "r²SCAN-D4": 3.53, "B2GP-PLYP-D3(BJ)": 3.29, "CCSD(T)": 3.18}, {"member": "e⁻ + MoF5 → MoF4⁻ + F", "note": "CCSD(T) is unsure, since its triples move it by 0.65 eV for this value.", "ωB97M-V": 1.5, "PBE0-D3(BJ)": 1.6, "r²SCAN-D4": 2.13, "B2GP-PLYP-D3(BJ)": 1.61, "CCSD(T)": 1.47}, {"member": "e⁻ + MoF6 → MoF5⁻ + F", "note": "CCSD(T) is unsure, since its triples move it by 1.05 eV for this value.", "ωB97M-V": 0.19, "PBE0-D3(BJ)": 0.43, "r²SCAN-D4": 1.28, "B2GP-PLYP-D3(BJ)": 0.52, "CCSD(T)": 0.34}], "agreement": {"margin": 0.05, "all methods": {"on_each_member's_sign": {"agree": 6, "disagree": 0}, "on_each_pair's_order": {"agree": 15, "disagree": 0}}, "PBE0-D3(BJ) against ωB97M-V": {"on_each_member's_sign": {"agree": 6, "disagree": 0}, "on_each_pair's_order": {"agree": 15, "disagree": 0}, "mean_difference": 0.0383, "mean_absolute_difference_as_percent_of_the_mean_size": 4.4, "mean_absolute_difference_in_changes_between_members_as_percent_of_their_mean_size": 9.3}, "r²SCAN-D4 against ωB97M-V": {"on_each_member's_sign": {"agree": 6, "disagree": 0}, "on_each_pair's_order": {"agree": 15, "disagree": 0}, "mean_difference": 0.407, "mean_absolute_difference_as_percent_of_the_mean_size": 14.0, "mean_absolute_difference_in_changes_between_members_as_percent_of_their_mean_size": 22.5}, "B2GP-PLYP-D3(BJ) against ωB97M-V": {"on_each_member's_sign": {"agree": 6, "disagree": 0}, "on_each_pair's_order": {"agree": 15, "disagree": 0}, "mean_difference": 0.0783, "mean_absolute_difference_as_percent_of_the_mean_size": 3.8, "mean_absolute_difference_in_changes_between_members_as_percent_of_their_mean_size": 8.4}, "CCSD(T) against ωB97M-V": {"on_each_member's_sign": {"agree": 6, "disagree": 0}, "on_each_pair's_order": {"agree": 15, "disagree": 0}, "mean_difference": -0.0683, "mean_absolute_difference_as_percent_of_the_mean_size": 4.0, "mean_absolute_difference_in_changes_between_members_as_percent_of_their_mean_size": 6.9}}}]}